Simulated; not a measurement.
{"film": "amorphous HfAl₂O₅", "guest": "Ti", "charge": "0", "method": "Plane-wave PAW DFT in our DFT code, at Γ, in fixed periodic cells with one added atom of the guest. Many starts were proposed by a learned potential, and r²SCAN found every structure here, with a cutoff of 330 eV, coarse grids and a held total spin. Energies are single points at those structures, with a free spin and the program's search for lower electronic states, in r²SCAN, r²SCAN+rVV10 and PBEsol at 570 eV, and in HSE06 and DD-PBE0 at 510 eV. (The cutoffs are smooth, and the program's warnings quote their upper ends, 10% higher.) Another method may prefer another site, spin or path than r²SCAN's. DD-PBE0 is PBE0 with 1/ε∞ of exact exchange, here 0.3. A full shell with a wide gap was tested for a magnetic state only in r²SCAN. There is no spin–orbit coupling, and no thermal or zero-point term. A cell's highest filled and lowest empty Kohn–Sham levels are given where they lie at the guest, shifted for its images, which can put them outside the gap.", "cells": "The film is modelled by 6 periodic cells, with no surface, which were chosen from 8 for a low energy and a wide gap. First the learned potential PET-MAD-S 1.6 quenched them from the melt at a median rate of about 70 K/ps, with springs to keep hot anions from pairing. r²SCAN, in an earlier build of our DFT code, then aged each by keeping whichever of over 100 local disturbances lowered it, and r²SCAN+rVV10 relaxed it to zero stress. This record uses 2 of them.", "check_against_measurements": "This film and charge haven't been checked. In the method's main check, which it missed, singly charged ions' barriers in SiO₂ and As₂Se₃ were about a quarter too low. Six looser comparisons were from 56% too low to 31% too high, and four disputed or doubtful measurements were missed by factors of 2 to 9.", "known_errors": "Cells' barriers scatter by a median 21% of their mean. A missed chain leaves a barrier too high, and a missed site too low. Searched twice as hard from another seed, 11 barriers under 2.8 eV moved by a mean of 7% (37% at worst). Higher ones are usually too high: 11 moved by a mean of 12% (39% at worst), mostly downwards. The RPA, at r²SCAN's structures, differed from 113 full shells' barriers by a mean of 4%, and VASP's r²SCAN from 14 barriers by 1%. In cells four times as large, 9 barriers at charge +1 moved by a mean of 1.4%, and 3 other saddles weren't found again. Real films have rarer and deeper traps, and other defects, than a few small cells do.", "film_alone": {"atoms_in_a_cell": {"Al": 28, "Hf": 14, "O": 70}, "density_g_per_cm3": 5.83, "r²SCAN_permittivity_at_Γ_as_a_median_of_three_cells": {"static": 13.56, "optical": 3.38}, "gap_at_Γ_eV": {"r²SCAN": 4.77, "r²SCAN+rVV10": 4.72, "PBEsol": 4.12, "HSE06": 5.89, "DD-PBE0": 7.15}}, "definitions": "A cell's barrier is the highest top on the lowest chain of hops found that takes the guest from its lowest site to a site at least 10 Å away, and counts from the lowest site. The search, in r²SCAN, pulled the guest from the low sites in many directions, ran elastic bands between some of them, converged the saddles that mattered, and relaxed to both sides of each. The other methods were run only at the first site and r²SCAN's one or two highest tops, so they can miss their own highest. It's that atom's own barrier, with no field and no other defect. The charge is the whole cell's, and the barrier has no correction for its images. The film's strain energy is that of its atoms as they stand, with the guest taken away, over the untouched film. Its lasting change compares the last site with the first, each emptied and relaxed. Two of the film's atoms count as bonded up to 0.33 Å over their covalent radii's sum, unless both are Si, Ge, B or P and they share two or more N, O or C neighbours. A bond is listed as broken or made only if their distance also changes by over 0.5 Å, and a metal's contacts with metals, Si or Ge aren't listed.", "this_charge's_mean_energy_over_the_stablest_at_mid-gap_eV": {"r²SCAN": 3.71, "HSE06": 4.69}, "mean_barrier_eV": {"r²SCAN": 3.55, "r²SCAN+rVV10": 3.55, "PBEsol": 3.33, "HSE06": 3.4, "DD-PBE0": 3.38}, "methods_spread_percent_of_r²SCAN's": 6, "methods_agree_on_the_cells'_order": true, "rates": {"about": "log₁₀ of the rate a second of such a move, from each method's mean barrier, with an assumed prefactor of 10¹³ a second, no field, and the film and the charge unchanged. An error of 0.2 eV is 1.5 powers of ten at 400 °C.", "100 °C": {"r²SCAN": -34.9, "r²SCAN+rVV10": -34.9, "PBEsol": -32.0, "HSE06": -32.9, "DD-PBE0": -32.7, "r²SCAN's_slowest_and_fastest_cells": [-44.3, -25.5]}, "400 °C": {"r²SCAN": -13.6, "r²SCAN+rVV10": -13.6, "PBEsol": -11.9, "HSE06": -12.5, "DD-PBE0": -12.3, "r²SCAN's_slowest_and_fastest_cells": [-18.7, -8.4]}}, "by_cell": {"cell 1": {"search": "10 paths that a learned potential proposed, 574 pulls and 29 bands met 367 sites and 75 converged saddles, in 30,295 force calls, of which the last 3,010 gained little or nothing.", "barrier_eV": {"r²SCAN": 2.85, "r²SCAN+rVV10": 2.86, "PBEsol": 2.66, "HSE06": 2.74, "DD-PBE0": 2.75}, "r²SCAN": {"lowest_site": {"film's_bonds_changed": {"broken": {"Al–O": 3, "Hf–O": 1}, "made": {"Al–O": 2, "Hf–O": 1}}, "neighbours_Å": "O 1.94, O 2.13, O 2.22, O 2.22, O 2.25, O 2.84", "guest's_Bader_charge_e": 1.34, "cell's_moment_μB": 0.0, "guest's_Hirshfeld_moment_μB": 0.38, "lowest_empty_level": {"over_the_film's_valence_edge_eV": 4.62, "share_on_the_guest": 0.52}, "film's_strain_energy_eV": 2.6, "atoms_within_3.6_Å_of_the_guest_xyz": "O -0.15 0.02 -1.93; O -0.76 -1.05 1.69; O 1.90 1.09 -0.39; O 1.48 -1.66 0.00; O 0.01 1.35 1.80; Hf -0.33 -2.70 0.48; O -2.63 0.82 0.66; Al 0.13 -0.11 2.88; Hf -1.56 -1.39 -2.09; Hf 0.81 1.74 -2.28; Hf 1.05 2.77 0.53; Al -1.71 2.05 1.57; O -1.10 3.05 0.19; O 0.03 -2.79 -1.81; Al 3.34 0.11 -0.44; Al 2.31 -1.83 1.65"}, "highest_top": {"distance_from_the_lowest_site_Å": 1.0, "film's_bonds_changed_since_then": {"broken": {"Al–O": 3, "Hf–O": 1}, "made": {"Al–O": 3, "Hf–O": 1}}, "neighbours_Å": "O 1.94, O 1.96, O 2.03, O 2.08, O 2.71, Hf 2.77", "guest's_Bader_charge_e": 0.95, "cell's_moment_μB": 0.0, "guest's_Hirshfeld_moment_μB": 0.16, "highest_filled_level": {"over_the_film's_valence_edge_eV": 3.07, "share_on_the_guest": 0.41}, "lowest_empty_level": {"over_the_film's_valence_edge_eV": 4.12, "share_on_the_guest": 0.59}, "film's_strain_energy_eV": 6.48, "atoms_within_3.6_Å_of_the_guest_xyz": "O -1.78 -0.61 -0.48; O 1.35 1.39 -0.28; O 0.58 -1.94 0.17; O -0.56 1.02 1.72; Al -2.22 1.16 0.03; Al 2.69 0.24 -0.20; O 2.30 -0.38 1.37; Hf -0.08 1.84 -2.08; Hf 0.10 2.81 0.77; Al 1.34 -1.95 1.85; O 2.55 -1.14 -1.30; Al -0.80 -0.23 2.99; Hf -1.33 -2.74 0.71; O -1.86 -1.36 2.19; O -0.90 -2.79 -1.62; Hf 1.19 -2.70 -1.79; O 0.73 -1.05 3.34"}, "hops": [{"top_eV": 2.85, "neighbours_at_the_top_Å": "O 1.94, O 1.96, O 2.03, O 2.08, O 2.71, Hf 2.77", "next_site_eV": 0.92, "neighbours_there_Å": "O 1.96, O 2.03, O 2.16, O 2.18, O 2.25, O 2.49, Hf 2.61, Hf 2.75", "guest_moves_Å": 2.1, "film's_largest_move_Å": 1.9, "lesser_sites_passed": 4}, {"top_eV": 2.32, "neighbours_at_the_top_Å": "O 2.03, O 2.03, O 2.04, O 2.32", "next_site_eV": 1.13, "neighbours_there_Å": "O 1.91, O 1.97, O 2.06, O 2.18, O 2.33, O 2.65", "guest_moves_Å": 4.2, "film's_largest_move_Å": 1.1, "lesser_sites_passed": 4}, {"top_eV": 2.36, "top_is": "the highest point of a pull or a band, as no saddle converged", "neighbours_at_the_top_Å": "O 1.97, O 2.01, O 2.02, O 2.30, O 2.31, O 2.33", "next_site_eV": 1.05, "neighbours_there_Å": "O 2.10, O 2.14, O 2.19, O 2.21, O 2.22, O 2.53", "guest_moves_Å": 2.6, "film's_largest_move_Å": 1.0, "lesser_sites_passed": 2}, {"top_eV": 2.1, "top_is": "the highest point of a pull or a band, as no saddle converged", "neighbours_at_the_top_Å": "O 2.08, O 2.18, O 2.18, O 2.39, O 2.41, Hf 2.73", "next_site_eV": 0.48, "neighbours_there_Å": "O 2.03, O 2.07, O 2.18, O 2.21, O 2.77, Hf 2.83", "guest_moves_Å": 0.1, "film's_largest_move_Å": 1.6, "lesser_sites_passed": 1}, {"top_eV": 2.35, "top_is": "the highest point of a pull or a band, as no saddle converged", "neighbours_at_the_top_Å": "O 2.02, O 2.08, O 2.08, O 2.36", "next_site_eV": 0.3, "neighbours_there_Å": "O 1.90, O 2.15, O 2.20, O 2.31, Al 2.97", "guest_moves_Å": 1.7, "film's_largest_move_Å": 1.4, "lesser_sites_passed": 2}, {"top_eV": 1.74, "neighbours_at_the_top_Å": "O 2.01, O 2.04, O 2.12, O 2.18, O 2.62, O 2.72", "next_site_eV": 1.59, "neighbours_there_Å": "O 2.02, O 2.11, O 2.11, O 2.18, O 2.32, O 2.34", "guest_moves_Å": 4.0, "film's_largest_move_Å": 0.5, "lesser_sites_passed": 1}], "film's_bonds_changed_at_the_end": {"broken": {"Al–O": 8, "Hf–O": 4}, "made": {"Al–O": 6, "Hf–O": 2}}, "lasting_change_in_the_film_eV": 0.31}}, "cell 2": {"search": "15 paths that a learned potential proposed, 532 pulls and 22 bands met 258 sites and 69 converged saddles, in 22,143 force calls, of which the last 5,248 gained little or nothing. It had gone on from a lower site that was found after it first ended.", "barrier_eV": {"r²SCAN": 4.24, "r²SCAN+rVV10": 4.25, "PBEsol": 4.01, "HSE06": 4.06, "DD-PBE0": 4.02}, "r²SCAN": {"lowest_site": {"film's_bonds_changed": {"broken": {"Al–O": 10, "Hf–O": 8}, "made": {"Al–O": 13, "Hf–O": 5}}, "neighbours_Å": "O 1.98, O 2.11, O 2.14, O 2.16, Hf 2.83, O 2.86", "guest's_Bader_charge_e": 1.32, "cell's_moment_μB": 2.0, "guest's_Hirshfeld_moment_μB": 1.26, "highest_filled_level": {"over_the_film's_valence_edge_eV": 3.58, "share_on_the_guest": 0.63}, "lowest_empty_level": {"over_the_film's_valence_edge_eV": 4.71, "share_on_the_guest": 0.23}, "film's_strain_energy_eV": 3.24, "atoms_within_3.6_Å_of_the_guest_xyz": "O 0.12 -1.81 0.80; O -1.03 0.88 1.61; O 0.19 -1.12 -1.81; O -0.22 2.10 -0.47; Hf 2.58 0.37 1.09; O 1.24 -0.18 2.57; Hf 1.76 -2.24 -0.52; Hf -2.19 2.07 0.38; O -3.12 0.02 0.23; Al 1.32 2.99 -0.32; O 1.96 2.47 1.20; Al -0.56 2.72 -2.16; Al -0.97 -2.52 -2.31"}, "highest_top": {"distance_from_the_lowest_site_Å": 7.9, "film's_bonds_changed_since_then": {"broken": {"Al–O": 4, "Hf–O": 3}, "made": {"Al–O": 7, "Hf–O": 2}}, "neighbours_Å": "O 1.88, O 2.06, O 2.17, O 2.47, O 2.54, O 2.65, O 2.79", "guest's_Bader_charge_e": 1.59, "cell's_moment_μB": 2.0, "guest's_Hirshfeld_moment_μB": 1.43, "lowest_empty_level": {"over_the_film's_valence_edge_eV": 4.24, "share_on_the_guest": 0.61}, "film's_strain_energy_eV": 7.23, "atoms_within_3.6_Å_of_the_guest_xyz": "O -1.51 0.62 -0.92; O 0.81 -0.53 1.81; O 2.03 0.70 -0.30; O -1.85 -1.35 0.91; O -0.62 -1.59 -1.88; O -1.18 1.56 1.79; Al 2.55 -0.87 0.61; O 2.04 -1.64 -0.97; Al -0.49 -1.86 2.14; Hf -2.40 -1.18 -1.17; Hf 1.70 -0.11 -2.41; Al 0.14 0.83 2.98; Hf -1.12 2.43 -1.71; O 0.67 1.78 -2.63; O 0.07 3.26 -0.20; O -1.30 -0.32 3.32"}, "hops": [{"top_eV": 2.35, "top_is": "the highest point of a pull or a band, as no saddle converged", "neighbours_at_the_top_Å": "O 2.01, O 2.01, O 2.04, O 2.06, O 2.58", "next_site_eV": 1.66, "neighbours_there_Å": "O 1.90, O 2.06, O 2.08, O 2.17, O 2.72, O 2.77", "guest_moves_Å": 2.7, "film's_largest_move_Å": 0.7}, {"top_eV": 1.97, "neighbours_at_the_top_Å": "O 1.91, O 2.08, O 2.18, O 2.37, O 2.62", "next_site_eV": 0.01, "neighbours_there_Å": "O 1.98, O 2.13, O 2.15, O 2.19, Hf 2.83", "guest_moves_Å": 2.7, "film's_largest_move_Å": 0.7}, {"top_eV": 2.09, "neighbours_at_the_top_Å": "O 2.01, O 2.18, O 2.28, O 2.43", "next_site_eV": 1.51, "neighbours_there_Å": "O 2.04, O 2.31, O 2.32, O 2.45, O 2.48, Al 2.79", "guest_moves_Å": 2.5, "film's_largest_move_Å": 0.9, "lesser_sites_passed": 2}, {"top_eV": 3.25, "neighbours_at_the_top_Å": "O 2.00, O 2.08, O 2.08, Al 2.71, O 2.71, O 2.74, O 2.77, O 2.82", "next_site_eV": 3.07, "neighbours_there_Å": "O 1.99, O 2.12, O 2.22, O 2.24, O 2.45, Al 2.48, O 2.55", "guest_moves_Å": 2.4, "film's_largest_move_Å": 0.5, "lesser_sites_passed": 1}, {"top_eV": 3.63, "neighbours_at_the_top_Å": "O 1.97, O 1.98, O 1.99, O 2.00", "next_site_eV": 1.99, "neighbours_there_Å": "O 2.05, O 2.06, O 2.08, O 2.12, O 2.14, O 2.25", "guest_moves_Å": 2.9, "film's_largest_move_Å": 0.8, "lesser_sites_passed": 1}, {"top_eV": 4.24, "neighbours_at_the_top_Å": "O 1.88, O 2.06, O 2.17, O 2.47, O 2.54, O 2.65, O 2.79", "next_site_eV": 2.57, "neighbours_there_Å": "O 2.02, O 2.09, O 2.17, O 2.25, O 2.25, O 2.46", "guest_moves_Å": 4.7, "film's_largest_move_Å": 0.9, "lesser_sites_passed": 3}], "film's_bonds_changed_at_the_end": {"broken": {"Al–O": 4, "Hf–O": 1}, "made": {"Al–O": 7, "Hf–O": 1}}, "lasting_change_in_the_film_eV": 0.62}}}, "doubts": ["Some of these results are doubtful; see the notes after them."], "notes_on_the_results": {"doubts": ["At the lowest site in cell 1, the state in r²SCAN, r²SCAN+rVV10, HSE06 and DD-PBE0 has opposite spins on different atoms, but the structure was found without spin.", "At the highest top in cell 1, the state in DD-PBE0 has opposite spins on different atoms, but the structure was found without spin.", "In the single step over the highest top in cell 1, one of the film's atoms moves 0.8 Å, and the guest only 0.2 Å. That may be what frees the guest, or a lower chain may avoid it.", "At the highest top in cell 2, in r²SCAN, r²SCAN+rVV10, PBEsol, HSE06 and DD-PBE0, an electron lies in the film, away from the guest."]}, "run_times": ["further relaxations at one charge, in r²SCAN at the searches' cutoff, in our DFT code, 2 runs (113 atoms): 158 to 161 s each on one H100.", "a stretch of the search for hops, in r²SCAN at the searches' cutoff, in our DFT code, 8 runs (113 atoms): 414 to 1,908 s each on one H100.", "searches for saddles and their ends with a learned potential, and not DFT, 6 runs (113 atoms): 384 to 829 s each on one shared H100.", "saddles from proposed paths, in r²SCAN at the searches' cutoff, in our DFT code, 3 runs (113 atoms): 394 to 557 s each on one H100.", "bands that could complete a lower chain, in r²SCAN at the searches' cutoff, in our DFT code, 4 runs (113 atoms): 53 to 127 s each on one H100.", "single points in r²SCAN, with the search for lower states, in our DFT code, 9 runs (112 to 113 atoms): 63 to 2,472 s each on 8 vCPUs (AMD EPYC 9755).", "single points in r²SCAN, then r²SCAN+rVV10, then PBEsol, with the search for lower states, in our DFT code, 4 runs (113 atoms): 316 to 876 s each on 8 vCPUs (AMD EPYC 9755).", "single points in HSE06, then DD-PBE0, with the search for lower states, in our DFT code, 4 runs (113 atoms): 41 to 58 s each on one H100.", "relaxations of the film with the guest taken out, in r²SCAN at the searches' cutoff, in our DFT code, 3 runs (112 atoms): 201 to 440 s each on 4 vCPUs (AMD EPYC 9755)."]}